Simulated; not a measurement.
{"formula": "Bi2S3", "space_group": "Pnma", "property": "how the gap and the moments change with volume and pressure", "method": {"name": "a calculation under pressure, starting from the crystal as relaxed in r²SCAN", "program": "our DFT code", "run_in": "r²SCAN", "as_run": ["Our DFT code calculated the response to pressure, in r²SCAN."], "in_general": "The crystal is held at 2% less and more volume, or 1% if its gap is narrow, with its shape and atoms relaxed, in the ground state's own method and magnetic order. The gap is that method's own, and not a hybrid's. No slope counts where the two sides differ widely, as when another band edge or spin state takes over. Our DFT code or VASP gives each cell's forces, stress, moments and levels. Our DFT code relaxes the atoms, and our own scripts do so for VASP, whose stress they correct for its cutoff. They also choose the cells and take differences."}, "notes": ["These calculations were built for searches that have targets. A number that is said to meet or count for no target, or not to be judged, is one that we don't rely on."], "caution": "Some of these results are doubtful; see the notes after them.", "structure": {"cell": {"a": 11.654, "b": 4.001, "c": 11.179}, "sites": [["Bi", "4c", 0.0194, 0.25, 0.1735], ["Bi", "4c", 0.3444, 0.25, 0.967], ["S", "4c", 0.0476, 0.25, 0.6282], ["S", "4c", 0.2102, 0.25, 0.309], ["S", "4c", 0.3786, 0.25, 0.5564]], "relaxed_in": "r²SCAN", "starting_structure": "a measured one from the Crystallography Open Database"}, "values": {"gap's_slope_with_the_logarithm_of_the_volume_in_eV": null, "gap's_slope_with_pressure_in_meV_per_GPa": null, "least_direct_gap's_slope_with_the_logarithm_of_the_volume_in_eV": null, "growth_of_the_moments_for_1%_more_volume_in_%": null, "bulk_modulus_under_hydrostatic_pressure_in_GPa": null}, "notes_on_the_results": {"notes": ["Our DFT code calculated the response to pressure, in r²SCAN.", "Under pressure: with 2% less and more volume (steps of 0.02 in ln V), and the shape and atoms relaxed, the pressure changes by +0.54 and −0.43 GPa, which is a bulk modulus of 24.3 GPa. Each 1% of volume changes a by 0.70%, b by 0.08% and c by 0.21%. Since layers, chains and molecules are too easily squeezed without dispersion forces, that modulus can't be trusted, and nor can a slope per GPa, so neither counts for a target.", "The r²SCAN gap changes by −21 meV when squeezed and by +10 meV when stretched. Those make no single slope. The squeezed side alone gives a dE/d ln V of 1.04 eV and the stretched side 0.50, and neither counts for a target.", "The least direct gap changes by −13 meV when squeezed and by +5 meV when stretched. Those make no single slope. The squeezed side alone gives a dE/d ln V of 0.65 eV and the stretched side 0.24, and neither counts for a target."]}, "run_times": {"this_calculation": ["Our DFT code, r²SCAN relaxation in a fixed cell, 6 runs (20 atoms, 84 k-points): from 43 s (4 steps) to 3.8 min (6 steps) on 16 vCPUs (Intel Xeon), summing to 11 min.", "Our DFT code, r²SCAN single point with band energies, 3 runs (20 atoms, 20 k-points, bands at 28 k-points): 24 to 27 s each on 16 vCPUs (Intel Xeon), summing to 75 s.", "Together these used 3.3 vCPU-hours."]}}